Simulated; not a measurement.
{"formula": "ErMnO3", "space_group": "Pnma", "property": "shifts of the vibrations at Γ with pressure", "method": {"name": "harmonic modes at Γ, from force constants by displacements in r²SCAN+U, in cells with 2% less and more volume, with the shape and atoms relaxed, in the same magnetic order", "program": "Our DFT code, with our own scripts for the modes and their slopes", "known_error": "We haven't tested a magnet's slopes against measurement, but in 14 insulators without moments, half of 62 measured slopes, all under 10 cm⁻¹ per GPa, were met within 0.4."}, "notes": ["A Grüneisen parameter is −d ln ν/d ln V, and a slope is that times the frequency over the bulk modulus, both at zero pressure and 0 K.", "In our tests, two codes' Grüneisen parameters differed by up to 0.15 for lines above 170 cm⁻¹, and mostly by up to 0.4 for those from 90 to 150, and none under 90 was compared. For a line near 90 cm⁻¹ that pressure softens fast, they were −5.9 and −4.4.", "Polar modes are taken at their transverse frequencies.", "Our tests of these vibrations against measurement had no crystal with a partly filled 4f shell in the core.", "The remaining notes are on the crystal's structure and ground state.", "A real form can lie above another if it is made at high pressure or temperature. DFT can also misrank two forms, as r²SCAN puts rutile above anatase, and hcp Co above bcc.", "Er is calculated as trivalent, with its 4f electrons held in the core, so their moment and levels are left out. Its PAW file is pslibrary's, regenerated with an added f projector that was set by agreement with VASP.", "In our tests on oxides, the gap in r²SCAN with a U missed measured ones by 0.5 eV on average, and was about as often too wide as too narrow.", "r²SCAN+U can choose the wrong magnetic order, or give one to a crystal that really has none."], "structure": {"cell": {"a": 5.8, "b": 7.338, "c": 5.226}, "sites": [["Er", "4c", 0.0853, 0.25, 0.4809], ["Mn", "4a", 0, 0, 0], ["O", "4c", 0.4568, 0.25, 0.6209], ["O", "8d", 0.1719, 0.5568, 0.699]], "relaxed_in": "r²SCAN+U (U = 1.7 eV on Mn)", "starting_structure": "a calculated one from the Materials Project"}, "values": {"highest_mode_slope_cm-1_per_GPa": 4.4, "highest_mode_gruneisen_parameter": 1.26, "least_gruneisen_parameter_of_modes_from_50_cm-1": 0.65, "modes": [{"frequency_cm-1": 80, "symmetry": "Au", "allowed_in": "neither Raman nor infrared", "gruneisen_parameter": 3.2, "slope_cm-1_per_GPa": 1.4, "kinetic_energy_and_motion": "Er 84%"}, {"frequency_cm-1": 97, "symmetry": "B3u", "allowed_in": "infrared", "gruneisen_parameter": 3.1, "slope_cm-1_per_GPa": 1.6, "kinetic_energy_and_motion": "Er 79%, Mn 16%"}, {"frequency_cm-1": 111, "symmetry": "Ag", "allowed_in": "Raman", "gruneisen_parameter": 1.9, "slope_cm-1_per_GPa": 1.2, "kinetic_energy_and_motion": "Er 97%"}, {"frequency_cm-1": 112, "symmetry": "B2g", "allowed_in": "Raman", "gruneisen_parameter": 1.4, "slope_cm-1_per_GPa": 0.8, "kinetic_energy_and_motion": "Er 97%"}, {"frequency_cm-1": 120, "symmetry": "B1u", "allowed_in": "infrared", "gruneisen_parameter": 1.9, "slope_cm-1_per_GPa": 1.3, "kinetic_energy_and_motion": "Er 79%, Mn 17%"}, {"frequency_cm-1": 123, "symmetry": "B3g", "allowed_in": "Raman", "gruneisen_parameter": 2.9, "slope_cm-1_per_GPa": 2.0, "kinetic_energy_and_motion": "Er 96%"}, {"frequency_cm-1": 138, "symmetry": "Ag", "allowed_in": "Raman", "gruneisen_parameter": 1.6, "slope_cm-1_per_GPa": 1.2, "kinetic_energy_and_motion": "Er 95%"}, {"frequency_cm-1": 144, "symmetry": "B1g", "allowed_in": "Raman", "gruneisen_parameter": 1.6, "slope_cm-1_per_GPa": 1.3, "kinetic_energy_and_motion": "Er 91%"}, {"frequency_cm-1": 154, "symmetry": "B2u", "allowed_in": "infrared", "gruneisen_parameter": 3.8, "slope_cm-1_per_GPa": 3.2, "kinetic_energy_and_motion": "O 39%, Er 33%, Mn 28%"}, {"frequency_cm-1": 160, "symmetry": "Au", "allowed_in": "neither Raman nor infrared", "gruneisen_parameter": 2.5, "slope_cm-1_per_GPa": 2.2, "kinetic_energy_and_motion": "Mn 50%, O 47%"}, {"frequency_cm-1": 166, "symmetry": "B2g", "allowed_in": "Raman", "gruneisen_parameter": 1.4, "slope_cm-1_per_GPa": 1.3, "kinetic_energy_and_motion": "Er 99%"}, {"frequency_cm-1": 179, "symmetry": "B1u", "allowed_in": "infrared", "gruneisen_parameter": 2.51, "slope_cm-1_per_GPa": 2.5, "kinetic_energy_and_motion": "Er 34%, O 33%, Mn 33%"}, {"frequency_cm-1": 181, "symmetry": "B2u", "allowed_in": "infrared", "gruneisen_parameter": 1.16, "slope_cm-1_per_GPa": 1.2, "kinetic_energy_and_motion": "Mn 82%, O 17%"}, {"frequency_cm-1": 203, "symmetry": "Au", "allowed_in": "neither Raman nor infrared", "gruneisen_parameter": 1.8, "slope_cm-1_per_GPa": 2.0, "kinetic_energy_and_motion": "Mn 81%"}, {"frequency_cm-1": 205, "symmetry": "B3u", "allowed_in": "infrared", "gruneisen_parameter": 1.42, "slope_cm-1_per_GPa": 1.6, "kinetic_energy_and_motion": "Mn 56%, Er 36%"}, {"frequency_cm-1": 233, "symmetry": "B1u", "allowed_in": "infrared", "gruneisen_parameter": 3.02, "slope_cm-1_per_GPa": 3.9, "kinetic_energy_and_motion": "Mn 77%; stretches Mn–O"}, {"frequency_cm-1": 257, "symmetry": "B3u", "allowed_in": "infrared", "gruneisen_parameter": 2.38, "slope_cm-1_per_GPa": 3.4, "kinetic_energy_and_motion": "O 50%, Mn 47%"}, {"frequency_cm-1": 269, "symmetry": "Au", "allowed_in": "neither Raman nor infrared", "gruneisen_parameter": 1.89, "slope_cm-1_per_GPa": 2.8, "kinetic_energy_and_motion": "Mn 68%, O 31%"}, {"frequency_cm-1": 273, "symmetry": "B1g", "allowed_in": "Raman", "gruneisen_parameter": 1.79, "slope_cm-1_per_GPa": 2.7, "kinetic_energy_and_motion": "O 95%"}, {"frequency_cm-1": 286, "symmetry": "B3u", "allowed_in": "infrared", "gruneisen_parameter": 1.41, "slope_cm-1_per_GPa": 2.2, "kinetic_energy_and_motion": "Mn 46%, O 40%"}, {"frequency_cm-1": 288, "symmetry": "B2u", "allowed_in": "infrared", "gruneisen_parameter": 2.35, "slope_cm-1_per_GPa": 3.8, "kinetic_energy_and_motion": "Mn 68%, O 32%; stretches Mn–O"}, {"frequency_cm-1": 292, "symmetry": "Ag", "allowed_in": "Raman", "gruneisen_parameter": 1.3, "slope_cm-1_per_GPa": 2.1, "kinetic_energy_and_motion": "O 95%"}, {"frequency_cm-1": 312, "symmetry": "B1u", "allowed_in": "infrared", "gruneisen_parameter": 0.99, "slope_cm-1_per_GPa": 1.7, "kinetic_energy_and_motion": "O 50%, Mn 42%"}, {"frequency_cm-1": 314, "symmetry": "Au", "allowed_in": "neither Raman nor infrared", "gruneisen_parameter": 0.88, "slope_cm-1_per_GPa": 1.5, "kinetic_energy_and_motion": "O 63%, Mn 37%"}, {"frequency_cm-1": 323, "symmetry": "B3g", "allowed_in": "Raman", "gruneisen_parameter": 1.22, "slope_cm-1_per_GPa": 2.2, "kinetic_energy_and_motion": "O 96%"}, {"frequency_cm-1": 332, "symmetry": "Ag", "allowed_in": "Raman", "gruneisen_parameter": 0.89, "slope_cm-1_per_GPa": 1.6, "kinetic_energy_and_motion": "O 99%"}, {"frequency_cm-1": 334, "symmetry": "B2g", "allowed_in": "Raman", "gruneisen_parameter": 0.93, "slope_cm-1_per_GPa": 1.7, "kinetic_energy_and_motion": "O 98%"}, {"frequency_cm-1": 335, "symmetry": "B2u", "allowed_in": "infrared", "gruneisen_parameter": 1.0, "slope_cm-1_per_GPa": 1.9, "kinetic_energy_and_motion": "O 53%, Mn 44%"}, {"frequency_cm-1": 337, "symmetry": "B1u", "allowed_in": "infrared", "gruneisen_parameter": 0.96, "slope_cm-1_per_GPa": 1.8, "kinetic_energy_and_motion": "O 93%"}, {"frequency_cm-1": 337, "symmetry": "B3u", "allowed_in": "infrared", "gruneisen_parameter": 1.0, "slope_cm-1_per_GPa": 1.9, "kinetic_energy_and_motion": "O 84%"}, {"frequency_cm-1": 344, "symmetry": "B2g", "allowed_in": "Raman", "gruneisen_parameter": 1.07, "slope_cm-1_per_GPa": 2.0, "kinetic_energy_and_motion": "O 99%"}, {"frequency_cm-1": 345, "symmetry": "B1g", "allowed_in": "Raman", "gruneisen_parameter": 1.62, "slope_cm-1_per_GPa": 3.1, "kinetic_energy_and_motion": "O 98%"}, {"frequency_cm-1": 361, "symmetry": "B3g", "allowed_in": "Raman", "gruneisen_parameter": 0.71, "slope_cm-1_per_GPa": 1.4, "kinetic_energy_and_motion": "O 99%; stretches Mn–O"}, {"frequency_cm-1": 369, "symmetry": "B3u", "allowed_in": "infrared", "gruneisen_parameter": 1.52, "slope_cm-1_per_GPa": 3.1, "kinetic_energy_and_motion": "O 53%, Mn 46%"}, {"frequency_cm-1": 375, "symmetry": "B2u", "allowed_in": "infrared", "gruneisen_parameter": 1.47, "slope_cm-1_per_GPa": 3.1, "kinetic_energy_and_motion": "O 77%, Mn 22%"}, {"frequency_cm-1": 402, "symmetry": "Au", "allowed_in": "neither Raman nor infrared", "gruneisen_parameter": 1.21, "slope_cm-1_per_GPa": 2.7, "kinetic_energy_and_motion": "O 87%"}, {"frequency_cm-1": 402, "symmetry": "Ag", "allowed_in": "Raman", "gruneisen_parameter": 1.74, "slope_cm-1_per_GPa": 3.9, "kinetic_energy_and_motion": "O 98%"}, {"frequency_cm-1": 412, "symmetry": "B1u", "allowed_in": "infrared", "gruneisen_parameter": 1.19, "slope_cm-1_per_GPa": 2.7, "kinetic_energy_and_motion": "Mn 71%, O 28%; stretches Mn–O"}, {"frequency_cm-1": 461, "symmetry": "B3g", "allowed_in": "Raman", "gruneisen_parameter": 1.03, "slope_cm-1_per_GPa": 2.6, "kinetic_energy_and_motion": "O 100%"}, {"frequency_cm-1": 471, "symmetry": "B1g", "allowed_in": "Raman", "gruneisen_parameter": 1.05, "slope_cm-1_per_GPa": 2.8, "kinetic_energy_and_motion": "O 100%; stretches Mn–O"}, {"frequency_cm-1": 478, "symmetry": "B2g", "allowed_in": "Raman", "gruneisen_parameter": 1.33, "slope_cm-1_per_GPa": 3.5, "kinetic_energy_and_motion": "O 100%"}, {"frequency_cm-1": 483, "symmetry": "B1u", "allowed_in": "infrared", "gruneisen_parameter": 0.82, "slope_cm-1_per_GPa": 2.2, "kinetic_energy_and_motion": "O 87%"}, {"frequency_cm-1": 495, "symmetry": "Ag", "allowed_in": "Raman", "gruneisen_parameter": 0.65, "slope_cm-1_per_GPa": 1.8, "kinetic_energy_and_motion": "O 100%; stretches Mn–O"}, {"frequency_cm-1": 515, "symmetry": "B3u", "allowed_in": "infrared", "gruneisen_parameter": 1.2, "slope_cm-1_per_GPa": 3.4, "kinetic_energy_and_motion": "O 96%"}, {"frequency_cm-1": 520, "symmetry": "Ag", "allowed_in": "Raman", "gruneisen_parameter": 1.01, "slope_cm-1_per_GPa": 2.9, "kinetic_energy_and_motion": "O 100%"}, {"frequency_cm-1": 528, "symmetry": "B3u", "allowed_in": "infrared", "gruneisen_parameter": 1.05, "slope_cm-1_per_GPa": 3.1, "kinetic_energy_and_motion": "O 68%, Mn 31%; stretches Mn–O"}, {"frequency_cm-1": 541, "symmetry": "B2u", "allowed_in": "infrared", "gruneisen_parameter": 1.22, "slope_cm-1_per_GPa": 3.6, "kinetic_energy_and_motion": "O 76%, Mn 24%; stretches Mn–O"}, {"frequency_cm-1": 542, "symmetry": "B2g", "allowed_in": "Raman", "gruneisen_parameter": 0.88, "slope_cm-1_per_GPa": 2.6, "kinetic_energy_and_motion": "O 100%"}, {"frequency_cm-1": 543, "symmetry": "Au", "allowed_in": "neither Raman nor infrared", "gruneisen_parameter": 1.41, "slope_cm-1_per_GPa": 4.2, "kinetic_energy_and_motion": "O 71%, Mn 29%; stretches Mn–O"}, {"frequency_cm-1": 544, "symmetry": "B1u", "allowed_in": "infrared", "gruneisen_parameter": 0.95, "slope_cm-1_per_GPa": 2.9, "kinetic_energy_and_motion": "O 98%"}, {"frequency_cm-1": 577, "symmetry": "Au", "allowed_in": "neither Raman nor infrared", "gruneisen_parameter": 1.64, "slope_cm-1_per_GPa": 5.2, "kinetic_energy_and_motion": "O 87%; stretches Mn–O"}, {"frequency_cm-1": 578, "symmetry": "B1u", "allowed_in": "infrared", "gruneisen_parameter": 0.98, "slope_cm-1_per_GPa": 3.1, "kinetic_energy_and_motion": "O 76%, Mn 23%; stretches Mn–O"}, {"frequency_cm-1": 582, "symmetry": "B2u", "allowed_in": "infrared", "gruneisen_parameter": 1.81, "slope_cm-1_per_GPa": 5.8, "kinetic_energy_and_motion": "O 89%; stretches Mn–O"}, {"frequency_cm-1": 583, "symmetry": "B3u", "allowed_in": "infrared", "gruneisen_parameter": 0.83, "slope_cm-1_per_GPa": 2.7, "kinetic_energy_and_motion": "O 77%, Mn 22%; stretches Mn–O"}, {"frequency_cm-1": 592, "symmetry": "B2g", "allowed_in": "Raman", "gruneisen_parameter": 0.68, "slope_cm-1_per_GPa": 2.2, "kinetic_energy_and_motion": "O 100%; stretches Mn–O"}, {"frequency_cm-1": 597, "symmetry": "B3g", "allowed_in": "Raman", "gruneisen_parameter": 0.74, "slope_cm-1_per_GPa": 2.5, "kinetic_energy_and_motion": "O 100%; stretches Mn–O"}, {"frequency_cm-1": 626, "symmetry": "B1g", "allowed_in": "Raman", "gruneisen_parameter": 1.26, "slope_cm-1_per_GPa": 4.4, "kinetic_energy_and_motion": "O 98%; stretches Mn–O"}], "bulk_modulus_GPa": 180, "percent_change_of_axes_for_1_percent_of_volume": {"a": 0.39, "b": 0.24, "c": 0.36}}, "ground_state": {"method": "r²SCAN+U", "program": "our DFT code", "energy_above_hull_meV_per_atom": 21, "magnetic_order_without_4f_moments": "ferromagnetic"}, "notes_on_the_results": {"notes": ["A separate calculation of its harmonic spectrum, by frozen waves, found no imaginary mode at its own wavevectors.", "The remaining notes are on the crystal's structure and ground state.", "The crystal lies 21 meV per atom above another structure of this formula, a measured one (COD 2200261) in space group P6_3cm.", "The gap depends on the magnetic order: on the k-points of the final runs in r²SCAN+U, an order with opposed spins at +3.9 meV per Mn has a gap about 0.8 eV wider than the given order's."]}, "run_times": {"this_property": ["Our DFT code, r²SCAN+U relaxation in a fixed cell, 6 runs (20 atoms, 180 k-points, spin-polarised): from 19 s (1 step) to 38 s (5 steps) on 16 vCPUs (AMD EPYC), summing to 3.1 min.", "Our DFT code, r²SCAN+U finite-difference Γ-point phonons with their ground state, 3 runs (20 atoms, 180 k-points, spin-polarised): 6.8 to 14 min each on 16 vCPUs (AMD EPYC), summing to 30 min.", "Together these used 8.8 vCPU-hours."]}}